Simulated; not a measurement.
{"formula": "Hf3B2Bi", "space_group": "P6_3/mmc", "property": "electric field gradients and quadrupole couplings", "method": {"name": "r²SCAN", "program": "dft", "known_error": "In our tests on 74 crystals, 83 quadrupole couplings of various elements lay typically 10% from the measured ones, and within 25% four times in five, though small ones can be far off."}, "notes": ["The gradients are for atoms at rest. Vzz is the tensor's principal value of largest size. A coupling is the size of eQVzz/h, for the isotope's tabulated quadrupole moment Q (Stone, IAEA, INDC(NDS)-0833, 2021, and for Bi arXiv:2503.19488). A site's number counts its element's sites in the structure's order. The gradients are calculated with harder PAW data than usual, which can change the gradients at elements other than Bi by about a tenth.", "Spin–orbit coupling is left out, which can move the gradients at and beside Hf and Bi. In our tests it moved some heavy elements' by next to nothing, and Bi's in Bi₂Se₃ by over half."], "caution": "Some of these results are doubtful; see the notes after them.", "values": {"sites": {"Hf1": {"Vzz_1e21_V_per_m2": -9.53, "asymmetry": 0.0, "isotope": "177Hf", "quadrupole_coupling_size_MHz": 777, "highest_NQR_line_MHz": 166}, "Hf2": {"Vzz_1e21_V_per_m2": 12.4, "asymmetry": 0.0, "isotope": "177Hf", "quadrupole_coupling_size_MHz": 1008, "highest_NQR_line_MHz": 216}, "B": {"Vzz_1e21_V_per_m2": 0.1, "asymmetry": 0.0, "isotope": "11B", "quadrupole_coupling_size_MHz": 0.101, "highest_NQR_line_MHz": 0.05}, "Bi": {"Vzz_1e21_V_per_m2": -66.5, "asymmetry": 0.0, "Vzz_axis": "along c", "isotope": "209Bi", "quadrupole_coupling_size_MHz": 679, "highest_NQR_line_MHz": 113}}}, "structure": {"cell": {"a": 3.486, "c": 20.026}, "sites": [["Hf", "2a", 0, 0, 0], ["Hf", "4f", "1/3", "2/3", 0.1297], ["B", "4f", "1/3", "2/3", 0.5722], ["Bi", "2b", 0, 0, 0.25]], "relaxed_in": "r²SCAN", "starting_structure": "a calculated one from the Open Quantum Materials Database"}, "ground_state": {"method": "r²SCAN", "program": "dft", "energy_above_hull_meV_per_atom": 73, "magnetic_order": "none"}, "notes_on_the_results": {"notes": ["By Löwdin's projections, Bi's p orbital along the axis of Vzz holds 1.34 electrons, and the two across it 1.06 each on average. These counts move charge from anions to cations, so they compare only between sites with like neighbours, and to about 0.03 electron. In our tests such counts followed large changes of a gradient, but not always those of about 10%.", "At Hf1, Hf2 and B, a coarser mesh of k-points may change the gradient by up to a quarter, or by 0.04 × 10²¹ V/m² where it is small."]}, "run_times": {"this_property": ["r²SCAN single point with electric field gradients (12 atoms, 1,296 k-points, 800 eV cutoff): 57 s on 16 vCPUs (Intel Xeon).", "r²SCAN single point with electric field gradients (12 atoms, 588 k-points, 800 eV cutoff): 94 s on 4 vCPUs (Intel Xeon).", "r²SCAN single point (12 atoms, 588 k-points): 61 s on 4 vCPUs (Intel Xeon).", "Together these used 26 vCPU-minutes."]}}